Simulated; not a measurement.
{"formula": "MoP2O6(P2O7)", "space_group": "P2_12_12_1", "property": "electric field gradients and quadrupole couplings", "method": {"name": "r²SCAN", "program": "dft", "known_error": "In our tests on 74 crystals, 83 quadrupole couplings of various elements lay typically 10% from the measured ones, and within 25% four times in five, though small ones can be far off."}, "notes": ["The gradients are for atoms at rest. Vzz is the tensor's principal value of largest size. A coupling is the size of eQVzz/h, for the isotope's tabulated quadrupole moment Q (Stone, IAEA, INDC(NDS)-0833, 2021). A site's number counts its element's sites in the structure's order.", "The remaining notes are on the crystal's structure and ground state.", "The gap in r²SCAN is typically 20 to 30% too narrow, by our tests."], "structure": {"cell": {"a": 7.056, "b": 8.157, "c": 16.426}, "sites": [["Mo", "4a", 0.2434, 0.2427, 0.271], ["P", "4a", 0.0689, 0.6128, 0.0812], ["P", "4a", 0.0842, 0.1685, 0.5839], ["P", "4a", 0.1111, 0.1167, 0.8398], ["P", "4a", 0.1155, 0.6026, 0.3409], ["O", "4a", 0.0074, 0.7113, 0.002], ["O", "4a", 0.0549, 0.1946, 0.3512], ["O", "4a", 0.0593, 0.4356, 0.0801], ["O", "4a", 0.0815, 0.6878, 0.6933], ["O", "4a", 0.0781, 0.1762, 0.1897], ["O", "4a", 0.0801, 0.7081, 0.8562], ["O", "4a", 0.116, 0.0693, 0.9246], ["O", "4a", 0.1356, 0.5519, 0.4248], ["O", "4a", 0.1524, 0.464, 0.276], ["O", "4a", 0.1698, 0.0083, 0.5933], ["O", "4a", 0.16, 0.9763, 0.7775], ["O", "4a", 0.2224, 0.3208, 0.5976], ["O", "4a", 0.2469, 0.2581, 0.8079]], "relaxed_in": "r²SCAN", "starting_structure": "a calculated one from the Alexandria database"}, "values": {"sites": {"Mo": {"Vzz_1e21_V_per_m2": -3.18, "asymmetry": 0.59, "isotope": "95Mo", "quadrupole_coupling_size_MHz": 1.69, "highest_NQR_line_MHz": 0.479}, "P1": {"Vzz_1e21_V_per_m2": -7.18, "asymmetry": 0.24}, "P2": {"Vzz_1e21_V_per_m2": -6.92, "asymmetry": 0.22}, "P3": {"Vzz_1e21_V_per_m2": -7.21, "asymmetry": 0.22}, "P4": {"Vzz_1e21_V_per_m2": -7.34, "asymmetry": 0.23}, "O1": {"Vzz_1e21_V_per_m2": 14.2, "asymmetry": 0.22, "Vzz_axis": "at 22° to its shortest bond (to P)", "isotope": "17O", "quadrupole_coupling_size_MHz": 8.8, "highest_NQR_line_MHz": 2.61}, "O2": {"Vzz_1e21_V_per_m2": 10.3, "asymmetry": 0.06, "Vzz_axis": "towards a neighbouring P", "isotope": "17O", "quadrupole_coupling_size_MHz": 6.41, "highest_NQR_line_MHz": 1.92}, "O3": {"Vzz_1e21_V_per_m2": 6.83, "asymmetry": 0.15, "Vzz_axis": "along b (towards a neighbouring P)", "isotope": "17O", "quadrupole_coupling_size_MHz": 4.23, "highest_NQR_line_MHz": 1.26}, "O4": {"Vzz_1e21_V_per_m2": 9.26, "asymmetry": 0.04, "Vzz_axis": "towards a neighbouring P", "isotope": "17O", "quadrupole_coupling_size_MHz": 5.73, "highest_NQR_line_MHz": 1.72}, "O5": {"Vzz_1e21_V_per_m2": 9.24, "asymmetry": 0.09, "Vzz_axis": "towards a neighbouring P", "isotope": "17O", "quadrupole_coupling_size_MHz": 5.72, "highest_NQR_line_MHz": 1.71}, "O6": {"Vzz_1e21_V_per_m2": 10.5, "asymmetry": 0.06, "Vzz_axis": "towards a neighbouring P", "isotope": "17O", "quadrupole_coupling_size_MHz": 6.53, "highest_NQR_line_MHz": 1.96}, "O7": {"Vzz_1e21_V_per_m2": 6.3, "asymmetry": 0.07, "Vzz_axis": "towards a neighbouring P", "isotope": "17O", "quadrupole_coupling_size_MHz": 3.9, "highest_NQR_line_MHz": 1.17}, "O8": {"Vzz_1e21_V_per_m2": 6.56, "asymmetry": 0.09, "Vzz_axis": "towards a neighbouring P", "isotope": "17O", "quadrupole_coupling_size_MHz": 4.06, "highest_NQR_line_MHz": 1.22}, "O9": {"Vzz_1e21_V_per_m2": 9.1, "asymmetry": 0.37, "Vzz_axis": "at 13° to its shortest bond (to P)", "isotope": "17O", "quadrupole_coupling_size_MHz": 5.63, "highest_NQR_line_MHz": 1.65}, "O10": {"Vzz_1e21_V_per_m2": 6.52, "asymmetry": 0.07, "Vzz_axis": "towards a neighbouring P", "isotope": "17O", "quadrupole_coupling_size_MHz": 4.03, "highest_NQR_line_MHz": 1.21}, "O11": {"Vzz_1e21_V_per_m2": 9.16, "asymmetry": 0.34, "Vzz_axis": "at 13° to its shortest bond (to P)", "isotope": "17O", "quadrupole_coupling_size_MHz": 5.67, "highest_NQR_line_MHz": 1.66}, "O12": {"Vzz_1e21_V_per_m2": 14.9, "asymmetry": 0.24, "Vzz_axis": "at 17° to its shortest bond (to P)", "isotope": "17O", "quadrupole_coupling_size_MHz": 9.24, "highest_NQR_line_MHz": 2.74}, "O13": {"Vzz_1e21_V_per_m2": 13.7, "asymmetry": 0.26, "Vzz_axis": "at 19° to its shortest bond (to P)", "isotope": "17O", "quadrupole_coupling_size_MHz": 8.48, "highest_NQR_line_MHz": 2.51}}}, "ground_state": {"method": "r²SCAN", "program": "dft", "energy_above_hull_meV_per_atom": 93, "magnetic_order": "none"}, "notes_on_the_results": {"notes": ["By Löwdin's projections, O1's p orbital along the axis of Vzz holds 1.47 electrons, and the two across it 1.81 each on average; O12's p orbital along the axis of Vzz holds 1.47 electrons, and the two across it 1.82 each on average; O13's p orbital along the axis of Vzz holds 1.48 electrons, and the two across it 1.81 each on average. These counts move charge from anions to cations, so they compare only between sites with like neighbours, and to about 0.03 electron. In our tests such counts followed large changes of a gradient, but not always those of about 10%.", "The remaining notes are on the crystal's structure and ground state.", "Another structure of this formula, one from the Materials Project in space group P-1, lies 6 meV per atom below the crystal."]}, "run_times": {"this_property": ["r²SCAN single point with electric field gradients (72 atoms, 48 k-points): 72 s on 16 vCPUs (Intel Xeon).", "r²SCAN single point (72 atoms, 48 k-points): 98 s on 16 vCPUs (Intel Xeon).", "Together these used 45 vCPU-minutes."]}}